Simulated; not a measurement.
{"formula": "CrH2Br6", "space_group": "C2/c", "property": "orbital make-up of the electronic states", "method": {"name": "r²SCAN+U+rVV10 (U = 1 eV on Cr), with Löwdin's projections of the states", "program": "our DFT code", "known_error": "In our tests on eleven compounds of Cr to Ni, VASP's U, which acts on other orbitals than our DFT code's, gave the d states 1 to 9 points more of the valence edge, in one made the lowest empty state another band's, and moved the d states' centre up by up to 0.4 eV and the anion's p down by up to 0.6 in the five where those were compared, while another choice of orbitals often changes a share by 10 to 60% of itself."}, "notes": ["Our DFT code projects the states on free atoms' orbitals, made orthogonal by Löwdin's method, and our own script averages over energy, so counts and shares are approximate.", "A shell's centre is the mean energy of the middle 80% of its filled states, over all its element's atoms, and its marks are the means around their 10% and 90% points. Its count includes its share of the bonds, so a formally empty shell has one too.", "Energies are from the valence-band top, and states are counted down to −12 eV, or −17 for Cr 3d and Br 4p. A shell may have gaps between its marks, so its centre is a mean and needn't be a level. Weight in a distant band can pull a mark far out, and the centre too.", "The U lowers the filled states of the shell that it acts on and raises the empty ones, so these figures depend on its size.", "The shares of the highest filled and the lowest empty state are means over any states that are degenerate with them. Those within 0.3 eV can differ, since a flatter band nearby can outweigh that state.", "The rest of the states lies in shells that aren't named, such as most elements' outer s, or in no orbital, as between the atoms. Most metals' empty p shells aren't projected on, so their neighbours' counts and shares take in part of that weight.", "These states are calculated without spin–orbit coupling, which would split Br 4p.", "The remaining notes are on the crystal's structure and ground state.", "In our tests on five chlorides and bromides, the gap in r²SCAN with a U was up to 1.5 eV too narrow.", "r²SCAN+U+rVV10 can choose the wrong magnetic order, or give one to a crystal that really has none."], "caution": "The crystal's structure or ground state is in some doubt; see the notes after the results.", "values": {"filled_shells": {"Cr 3d": {"electrons_per_atom": 4.6, "centre_eV": -2.11, "lower_mark_eV": -4.3, "upper_mark_eV": -0.5}, "H 1s": {"electrons_per_atom": 0.5, "centre_eV": -4.8, "lower_mark_eV": -5.2, "upper_mark_eV": -3.8}, "Br 4p": {"electrons_per_atom": 5.2, "centre_eV": -1.75, "lower_mark_eV": -4.1, "upper_mark_eV": -0.3}}, "shares_within_0.3_eV_of_the_valence_band_top_percent": {"Br 4p": 91, "Cr 3d": 8, "the rest": 1}, "shares_within_0.3_eV_of_the_conduction_band_bottom_percent": {"Br 4p": 98, "Cr 3d": 1, "the rest": 1}, "shares_of_the_highest_filled_state_percent": {"Br 4p": 99, "Cr 3d": 1, "the rest": 1}, "shares_of_the_lowest_empty_state_percent": {"Br 4p": 98, "Cr 3d": 1, "the rest": 1}}, "structure": {"cell": {"a": 12.979, "b": 11.839, "c": 6.323, "beta": 77.42}, "sites": [["Cr", "4e", 0, 0.0761, 0.25], ["H", "8f", 0.1442, 0.4763, 0.6443], ["Br", "8f", 0.1136, 0.0686, 0.8735], ["Br", "8f", 0.097, 0.2457, 0.3277], ["Br", "8f", 0.1378, 0.4025, 0.8283]], "relaxed_in": "r²SCAN+U+rVV10 (U = 1 eV on Cr)", "starting_structure": "a calculated one from the Alexandria database"}, "ground_state": {"method": "r²SCAN+U+rVV10", "program": "our DFT code", "energy_above_hull_meV_per_atom": 94, "magnetic_order": "antiferromagnetic", "kind_of_order_is_decided_in_this_method": false}, "notes_on_the_results": {"notes": ["The remaining notes are on the crystal's structure and ground state.", "The crystal's relaxation moved far from the starting structure.", "The magnetic order is undecided, since the lowest states are too close to rank with confidence.", "The gap depends on the order: in r²SCAN+U+rVV10 and on the same k-points, another state, with a net moment of 4.0 μB per formula unit, has a gap that is 0.06 eV narrower."]}, "run_times": {"this_property": ["Our DFT code, r²SCAN+U+rVV10 single point with density of states (36 atoms, 45 k-points, 225-point k-mesh for the density of states, spin-polarised): 3.3 min on 16 vCPUs (Intel Xeon)."]}}